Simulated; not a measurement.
{"formula": "Bi2GaAlO6", "space_group": "P2_1/c", "property": "orbital make-up of the electronic states", "method": {"name": "r²SCAN, with Löwdin's projections of the states", "program": "our DFT code", "known_error": "In our tests on 61 crystals, our DFT code and VASP agreed within 0.05 eV on a centre and 1 point on a share nine times in ten, but another choice of orbitals often changes a share by 10 to 60% of itself, and typically moves a centre by 0.1 eV, or by 0.3 for an early metal's d and 0.7 for a metal's p."}, "notes": ["Our DFT code projects the states on free atoms' orbitals, made orthogonal by Löwdin's method, and our own script averages over energy, so counts and shares are approximate.", "A shell's centre is the mean energy of the middle 80% of its filled states, over all its element's atoms, and its marks are the means around their 10% and 90% points. Its count includes its share of the bonds, so a formally empty shell has one too.", "What a shell has below the lowest energy that is counted, as in the 2s bands of N, O and F, is left out, so its count can be short.", "Energies are from the valence-band top, and states are counted down to −12 eV, or −17 for Bi 6s and Ga 4s. A shell may have gaps between its marks, so its centre is a mean and needn't be a level. Weight in a distant band can pull a mark far out, and the centre too.", "The shares of the highest filled and the lowest empty state are means over any states that are degenerate with them. Those within 0.3 eV can differ, since a flatter band nearby can outweigh that state.", "The rest of the states lies in shells that aren't named, such as most elements' outer s, or in no orbital, as between the atoms.", "These states are calculated without spin–orbit coupling, which would split Bi 6p.", "The remaining notes are on the crystal's structure and ground state.", "With spin–orbit coupling a gap in r²SCAN is usually too narrow, so it needn't be nearer the real one than the gap without."], "structure": {"cell": {"a": 5.373, "b": 5.473, "c": 9.345, "beta": 125.06}, "sites": [["Bi", "4e", 0.2438, 0.0435, 0.7502], ["Ga", "2a", 0, 0, 0], ["Al", "2d", 0.5, 0, 0.5], ["O", "4e", 0.1768, 0.2065, 0.4625], ["O", "4e", 0.2575, 0.7152, 0.4619], ["O", "4e", 0.3297, 0.0191, 0.2547]], "relaxed_in": "r²SCAN", "starting_structure": "a calculated one from the Alexandria database"}, "values": {"filled_shells": {"Bi 6s": {"electrons_per_atom": 1.8, "centre_eV": -8.47, "lower_mark_eV": -10.2, "upper_mark_eV": -0.8}, "Bi 6p": {"electrons_per_atom": 1.2, "centre_eV": -4.13, "lower_mark_eV": -5.7, "upper_mark_eV": -2.1}, "Ga 4s": {"electrons_per_atom": 0.5, "centre_eV": -6.88, "lower_mark_eV": -7.8, "upper_mark_eV": -4.5}, "Ga 4p": {"electrons_per_atom": 0.8, "centre_eV": -4.89, "lower_mark_eV": -8.1, "upper_mark_eV": -2.6}, "Al 3p": {"electrons_per_atom": 0.7, "centre_eV": -4.81, "lower_mark_eV": -8.4, "upper_mark_eV": -2.5}, "O 2p": {"electrons_per_atom": 5.0, "centre_eV": -3.03, "lower_mark_eV": -6.1, "upper_mark_eV": -1.1}}, "shares_within_0.3_eV_of_the_valence_band_top_percent": {"O 2p": 82, "Bi 6s": 15, "Bi 6p": 1, "the rest": 2}, "shares_within_0.3_eV_of_the_conduction_band_bottom_percent": {"Bi 6p": 69, "O 2p": 16, "the rest": 13}, "shares_of_the_highest_filled_state_percent": {"O 2p": 83, "Bi 6s": 14, "Bi 6p": 1, "the rest": 2}, "shares_of_the_lowest_empty_state_percent": {"Bi 6p": 69, "O 2p": 17, "the rest": 14}}, "ground_state": {"method": "r²SCAN", "program": "our DFT code", "energy_above_hull_meV_per_atom": 80, "magnetic_order": "none"}, "notes_on_the_results": {"notes": ["The remaining notes are on the crystal's structure and ground state.", "Without spin–orbit coupling, a wide gap in r²SCAN of an oxide of Bi is typically within about 10% of the measured edge of absorption."]}, "run_times": {"this_property": ["Our DFT code, r²SCAN single point with density of states (20 atoms, 100 k-points, 880-point k-mesh for the density of states): 36 s on 16 vCPUs (AMD EPYC)."]}}